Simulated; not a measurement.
{"formula": "SmAsSe", "space_group": "P4/nmm", "property": "band gap", "method": {"name": "HSE06, without phonons or spin–orbit coupling", "program": "our DFT code", "known_error": "In our tests HSE06 closed several narrow gaps, of up to 0.3 eV, and an optical one of 0.75 eV. A zero can also be false where the real crystal has a lower symmetry."}, "notes": ["The calculation keeps the crystal's symmetry, so it could miss a gap that needs orbitals or charges to order, or atoms to pair.", "The remaining notes are on the crystal's structure and ground state.", "A real form can lie above another if it is made at high pressure or temperature. DFT can also misrank two forms, as r²SCAN puts rutile above anatase, and hcp Co above bcc.", "Sm is calculated as trivalent, with its 4f electrons held in the core, so their moment and levels are left out. Its PAW file is pslibrary's, regenerated with an added f projector that was set by agreement with VASP.", "Sm's empty 4f level may really lie below the conduction band, and narrow the gap."], "caution": "The crystal's structure or ground state is in some doubt; see the notes after the results.", "structure": {"origin_choice": 2, "cell": {"a": 3.957, "c": 8.933}, "sites": [["Sm", "2c", 0.25, 0.25, 0.278], ["As", "2a", 0.75, 0.25, 0], ["Se", "2c", 0.25, 0.25, 0.625]], "relaxed_in": "r²SCAN", "starting_structure": "a calculated one from the Materials Project"}, "values": {"band_gap_eV": 0.0}, "ground_state": {"method": "r²SCAN", "program": "our DFT code", "energy_above_hull_meV_per_atom": 35, "band_gap_eV": 0.0, "magnetic_order_without_4f_moments": "none"}, "notes_on_the_results": {"notes": ["The valence and conduction bands overlap, by at least 0.33 eV.", "The remaining notes are on the crystal's structure and ground state.", "The crystal lies 35 meV per atom above another structure of this formula, one from the Materials Project in space group Pnma."]}, "run_times": {"this_property": ["Our DFT code, HSE06 single point with band energies (6 atoms, 147 k-points, bands at 13 k-points): 3.2 min on 16 vCPUs (AMD EPYC)."]}}